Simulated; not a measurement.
{"formula": "Sc2Mo3O12", "space_group": "Pbcn", "property": "surface energy and band edges", "of": {"face": "(0 1 0)", "termination": "4 O, with Mo at 1.01 Å and 2 Mo at 1.76 Å beneath it as cut"}, "method": {"name": "r²SCAN on a slab, with HSE06 for the band edges that are marked so", "program": "dft", "known_error": "In our tests on ten faces, ionisation energies were on average 0.4 eV off in HSE06 and 0.8 in r²SCAN, and up to 1.1 and 1.7 too low (MgO), and seven faces' affinities 0.3 and 0.4 eV off on average, and up to 0.9 and 1.2; the surface energy is untested."}, "notes": ["The band edges are the crystal's own, and leave out the face's states in the gap.", "The cut isn't flat, but goes round some atoms.", "The cut breaks 6.2 Sc–O (2.08 to 2.10 Å) bonds per nm², for the two new faces together.", "The slab is bare and stoichiometric. A learned potential (PET-OMat) chose its cut and starting positions, from which r²SCAN relaxed it, with its middle held. A reconstruction may have been missed.", "The remaining notes are on the crystal's structure and ground state.", "In a wide-gap oxide of Ti, V, Nb, Ta, Mo or W, the gap in r²SCAN is typically 0 to 15% below the measured edge of absorption, by our tests."], "structure": {"cell": {"a": 13.296, "b": 9.591, "c": 9.686}, "sites": [["Sc", "8d", 0.119, 0.2492, 0.0349], ["Mo", "4c", 0, 0.9753, 0.25], ["Mo", "8d", 0.1447, 0.3968, 0.3804], ["O", "8d", 0.0275, 0.3231, 0.4225], ["O", "8d", 0.0592, 0.13, 0.8749], ["O", "8d", 0.0909, 0.0824, 0.1706], ["O", "8d", 0.1402, 0.4216, 0.9074], ["O", "8d", 0.1709, 0.3638, 0.2049], ["O", "8d", 0.2386, 0.3226, 0.4859]], "relaxed_in": "r²SCAN", "starting_structure": "a calculated one from the Materials Project", "slab": {"atoms": 204, "thickness_A": 28.8, "surface_cell": {"a": 9.69, "b": 13.3, "gamma": 90.0}}}, "values": {"surface_energy_J_per_m2": 0.6, "ionisation_energy_eV": 9.81, "electron_affinity_eV": 5.76, "ionisation_energy_hse06_eV": 10.65, "electron_affinity_hse06_eV": 5.5, "gap_at_face_eV": 2.25, "filled_surface_states_above_valence_top_eV": 1.81, "tensile_surface_stress_averaged_over_directions_N_per_m": 0.1, "outer_atoms_move_out_from_slab_middle_A": {"O": {"least": -0.07, "greatest": 0.07}}}, "ground_state": {"method": "r²SCAN", "program": "dft", "energy_above_hull_meV_per_atom": 0, "magnetic_order": "none"}, "run_times": {"this_property": ["The learned potential PET-OMat, first guess at the structure, which DFT may not use (68 atoms): 12 s on 4 vCPUs (AMD EPYC).", "The learned potential PET-OMat, screening and relaxations of candidate slabs, 6 runs: from 10 s (at most 128 atoms) to 22 min (at most 200 atoms, 8 faces) on 16 vCPUs (AMD EPYC), summing to 42 min.", "r²SCAN relaxation in a fixed cell, 6 runs (4 k-points, cell with vacuum): from 62 s (68 atoms, 9 steps) to 7.9 min (204 atoms, 10 steps) on 16 vCPUs (AMD EPYC), summing to 25 min.", "r²SCAN single point, 11 runs: from 24 s (68 atoms, 18 k-points) to 6.2 min (204 atoms, 6 k-points, cell with vacuum) on 16 vCPUs (AMD EPYC), summing to 18 min.", "r²SCAN single point with band energies, 4 runs: from 17 s (68 atoms, 8 k-points, bands at 1 k-point) to 12 min (204 atoms, 6 k-points, bands at 14 k-points, cell with vacuum) on 16 vCPUs (AMD EPYC), summing to 20 min.", "r²SCAN single point with band energies (68 atoms, 4 k-points, bands at 1 k-point): 43 s on 4 vCPUs (AMD EPYC).", "HSE06 single point with band energies (68 atoms, 4 k-points, bands at 4 k-points): 69 s on 32 vCPUs (AMD EPYC).", "HSE06 single point (68 atoms, 4 k-points, cell with vacuum): 56 min on 16 vCPUs (AMD EPYC).", "HSE06 single point (136 atoms, 2 k-points, cell with vacuum): 42 min on 32 vCPUs (AMD EPYC).", "Together these used 66 vCPU-hours.", "These runs were for 3 cuts of its faces together."]}}